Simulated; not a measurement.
{"material": "amorphous Sb₂₉Ge₁₇Te₅₄", "family": "selector and phase-change alloys", "design": {"base": "Te", "second": "Sb", "second_percent": 29, "third": "Ge", "third_percent": 17, "fourth": null, "fourth_percent": 0}, "nominal_atomic_percent": {"Ge": 17.0, "Sb": 29.0, "Te": 54.0}, "method": "One cell of this glass, which learned potentials quenched from the melt and DFT then relaxed. One cell's values scatter about the glass's. The melts were cooled under a load, which was chosen to bring six trial glasses near their measured densities. So fast a quench leaves more disorder than a real glass has, and the composition may really crystallise or unmix. VASP then calculated the cells in r²SCAN+rVV10 at one k-point, without spin. A cell counts as relaxed if no force is over 0.15 eV/Å. A learned potential proposes how the ions follow a strain or a field, and directions in which it slides are pinned. That can leave one cell's modulus a fifth too high. The moduli are Voigt's averages, an upper bound. Neighbours are counted within 0.4 Å of the sum of their covalent radii but not across four-membered rings, and their means are over the atoms. The mean bond length averages each kind of bond's median. The formation energy is from the elements' crystals and molecules, whose runs had their own cutoff and k-meshes, with no correction. The electrons' responses are plain r²SCAN's. The spectrum is of independent electrons on a finer mesh, with the empty bands raised by HSE06's shift. Tauc's line is fitted where α is 100,000 to 400,000 per cm. The index is at 1550 nm, from that spectrum alone. The index leaves out the defects' absorption, below the Tauc gap or under 0.25 eV in r²SCAN. A nearly gapless cell's index can be a fifth from the others'.", "check_against_measurements": {"summary": "Against measurements on chalcogenide films and glasses, this method's mean error, and its root-mean-square error in a change, were: density 3% low and 4% (32 cases, and 1 with no value); Young's modulus 14% low and 20% (32 cases); index 7% high and 11% (18 cases); dielectric constant κ 4% high and 24% (8 cases, and 2 with no value); Tauc gap 22% low and 29% (27 cases). Over amorphous materials of all sorts, they were 1% high and 2% for 50 bond lengths, and 1% high and 13% for 53 coordination numbers. Between like materials the Tauc gap did no better than predicting no change. There were too few cases to judge dielectric constant κ. No formation energy or thermal conductivity was compared.", "properties": {"density": {"bar": "met", "least_change_taken_as_resolved": "10%"}, "Young's modulus": {"bar": "missed, with an error in a change of 20%, against a bar of 13% and 44% for predicting no change", "least_change_taken_as_resolved": "22%"}, "refractive index": {"bar": "missed, with an error in a change of 11%, against a bar of 3.5% and 22% for predicting no change", "least_change_taken_as_resolved": "13%"}, "mean bond length": {"bar": "missed, with an error in a change of 2.7% among films, against a bar of 2% and 22% for predicting no change", "least_change_taken_as_resolved": "4%"}, "mean coordination number": {"bar": "missed, with an error in a change of 13% (15% among films), against a bar of 10% and 69% for predicting no change", "least_change_taken_as_resolved": "17%"}}, "failed": {"Tauc gap, between like materials": "an error in a change of 29%, against a bar of 9% and 24% for predicting no change"}}, "atoms_in_the_cell": {"Ge": 17, "Sb": 28, "Te": 53}, "density_g_per_cm3": 5.721, "youngs_modulus_gpa": 22.611, "mean_coordination": 2.776, "mean_bond_length_angstrom": 2.82, "formation_energy_ev_per_atom": 0.027, "refractive_index": 5.015, "tauc_gap_ev": 0.544, "bulk_modulus_gpa": 18.638, "shear_modulus_gpa": 8.711, "hse06_gap_between_levels_at_gamma_ev": 0.881, "failures": ["It gave no response to a field. Its ε∞ was very uneven or far too large, as a level in the gap can make it, and is left out."], "structure_from_the_learned_potential": {"cubic_cell_side_angstrom": 14.757, "positions_angstrom": {"Ge": [[8.473, 11.034, 5.657], [3.546, 2.614, 3.799], [7.69, 10.899, 3.32], [7.94, 14.46, 11.346], [13.534, 10.633, 13.63], [9.944, 11.983, 9.457], [4.808, 6.572, 12.773], [12.831, 4.674, 9.31], [10.715, 2.754, 14.083], [7.862, 12.037, 0.051], [4.298, 14.096, 11.874], [5.27, 5.747, 1.542], [11.143, 12.138, 11.73], [4.672, 12.968, 0.995], [8.795, 5.466, 13.006], [5.624, 11.835, 9.366], [13.3, 6.825, 5.814]], "Sb": [[0.032, 3.375, 7.989], [6.389, 4.223, 5.489], [1.731, 10.347, 0.987], [0.276, 6.564, 12.736], [6.089, 3.812, 9.934], [6.462, 3.413, 0.814], [2.247, 8.627, 4.869], [7.331, 7.492, 1.531], [5.42, 9.505, 2.932], [1.506, 0.032, 2.191], [12.685, 0.949, 3.422], [1.851, 0.257, 9.451], [13.008, 9.973, 9.771], [4.027, 5.159, 8.294], [6.538, 7.408, 7.193], [1.135, 12.188, 9.755], [11.101, 7.46, 2.961], [0.97, 5.335, 3.336], [0.309, 10.389, 6.19], [10.379, 3.779, 5.527], [1.508, 14.622, 5.942], [6.668, 8.352, 9.888], [12.273, 1.244, 12.488], [9.164, 14.657, 6.534], [11.58, 5.168, 12.894], [0.179, 3.163, 0.612], [9.229, 8.605, 6.659], [12.864, 6.863, 10.868]], "Te": [[13.761, 0.581, 0.529], [14.391, 13.291, 4.266], [0.857, 9.409, 12.631], [3.334, 6.831, 0.128], [2.521, 11.896, 7.239], [13.923, 0.953, 9.246], [1.312, 5.864, 6.094], [4.752, 4.016, 12.456], [5.13, 9.504, 6.07], [7.238, 13.323, 2.477], [10.136, 1.92, 1.796], [8.592, 6.842, 4.254], [11.271, 5.763, 7.429], [2.97, 11.176, 3.497], [14.428, 3.401, 12.587], [10.972, 3.246, 10.508], [8.894, 5.035, 1.068], [13.689, 12.854, 12.227], [3.679, 11.607, 11.537], [5.926, 14.517, 13.863], [0.34, 8.05, 2.78], [10.302, 9.012, 9.404], [13.137, 6.769, 0.061], [7.745, 11.722, 11.149], [4.292, 2.724, 6.708], [8.21, 2.97, 7.295], [14.699, 8.344, 8.19], [0.766, 2.341, 4.355], [11.98, 9.198, 5.02], [11.929, 1.582, 6.285], [1.913, 4.233, 9.936], [5.43, 14.585, 9.551], [13.171, 12.301, 8.208], [2.098, 12.991, 14.658], [2.931, 2.28, 0.816], [11.145, 9.808, 13.035], [9.495, 10.249, 1.571], [7.139, 7.716, 13.323], [6.884, 12.77, 6.743], [10.52, 13.991, 2.802], [3.771, 14.559, 4.206], [6.628, 2.278, 3.429], [8.067, 5.841, 10.054], [13.734, 11.08, 1.417], [12.647, 5.05, 3.632], [8.386, 2.745, 12.797], [5.41, 10.518, 0.106], [10.723, 12.361, 5.56], [10.055, 13.961, 13.294], [3.955, 7.732, 10.605], [4.003, 5.732, 3.801], [2.251, 0.891, 12.157], [9.901, 0.054, 9.279]]}}, "structure_relaxed_by_dft": {"cubic_cell_side_angstrom": 14.904, "positions_angstrom": {"Ge": [[8.524, 11.384, 5.796], [3.556, 2.419, 3.873], [7.733, 11.062, 3.434], [7.898, 14.496, 11.897], [13.592, 10.762, 13.776], [9.974, 12.25, 9.695], [4.822, 6.505, 12.885], [13.16, 4.889, 9.132], [10.566, 1.711, 13.496], [7.873, 12.062, 0.193], [4.311, 14.194, 12.072], [5.461, 5.758, 1.644], [11.238, 12.465, 11.95], [4.533, 12.965, 1.071], [9.19, 5.321, 13.265], [5.811, 12.115, 9.52], [13.522, 7.128, 5.562]], "Sb": [[0.186, 3.492, 7.762], [6.493, 4.159, 5.613], [1.649, 10.241, 1.048], [0.5, 6.759, 12.763], [6.024, 3.931, 9.889], [6.641, 3.336, 1.06], [2.43, 8.86, 5.021], [7.473, 7.557, 1.582], [5.529, 9.531, 2.943], [1.539, 14.502, 1.904], [12.916, 0.948, 3.786], [1.998, 0.102, 9.593], [12.974, 10.004, 9.841], [3.978, 5.33, 8.296], [6.411, 7.729, 7.127], [1.007, 12.28, 9.903], [10.995, 7.486, 2.931], [1.322, 5.382, 3.408], [0.333, 10.512, 6.235], [10.572, 4.074, 5.595], [1.461, 14.886, 6.017], [6.582, 8.52, 9.858], [12.353, 1.257, 11.427], [9.467, 0.189, 6.766], [12.173, 4.927, 12.983], [14.844, 2.951, 0.763], [9.26, 8.84, 6.705], [13.091, 6.824, 11.041]], "Te": [[13.773, 0.322, 0.878], [14.394, 13.487, 4.484], [0.795, 9.581, 12.682], [3.426, 6.6, 0.188], [2.368, 12.16, 7.357], [14.29, 0.927, 8.976], [1.308, 5.989, 6.162], [4.757, 3.991, 12.437], [5.209, 10.044, 6.148], [7.087, 13.425, 2.479], [11.092, 2.615, 1.025], [8.563, 6.841, 4.376], [11.469, 6.1, 7.43], [2.882, 11.325, 3.439], [14.48, 3.082, 12.759], [11.171, 3.523, 10.191], [9.142, 4.882, 1.147], [13.807, 13.074, 12.51], [3.773, 11.706, 11.527], [5.83, 14.625, 14.14], [0.384, 8.101, 3.098], [10.248, 9.159, 9.471], [13.618, 6.62, 0.013], [7.852, 11.803, 11.448], [4.228, 2.836, 6.747], [8.351, 3.017, 7.442], [14.82, 8.539, 8.239], [0.817, 2.399, 4.298], [11.838, 9.368, 4.795], [12.166, 1.984, 6.583], [1.965, 4.137, 9.896], [5.633, 14.847, 9.886], [13.227, 12.39, 8.379], [1.943, 12.778, 14.521], [2.678, 2.009, 0.697], [11.158, 10.089, 13.187], [9.592, 10.497, 1.701], [7.272, 7.34, 13.486], [7.099, 13.339, 6.798], [10.404, 14.423, 3.508], [3.861, 14.699, 4.571], [6.94, 2.201, 3.603], [7.936, 6.014, 10.041], [13.781, 10.911, 1.436], [12.717, 5.198, 3.64], [8.273, 2.808, 12.746], [5.423, 10.516, 0.201], [10.917, 12.646, 5.642], [9.993, 14.001, 13.868], [3.93, 7.773, 10.735], [4.173, 5.846, 3.906], [2.204, 0.801, 12.296], [9.854, 0.15, 9.755]]}}, "run_times": ["melt and quench on a learned NEP in LAMMPS, and an anneal on PET-MAD-S 1.6, 6 runs (98 to 102 atoms): 837 to 1,395 s each on 4 vCPUs (AMD EPYC).", "r²SCAN+rVV10 relaxation in VASP, 6 runs (98 to 102 atoms): 565 to 3,253 s each on 16 vCPUs (AMD EPYC, Intel Xeon).", "r²SCAN response to a field in VASP, with no result, 3 runs: 112 to 162 s each on 16 vCPUs (AMD EPYC).", "r²SCAN+rVV10 elastic constants in VASP, 6 runs (98 to 102 atoms): 1,382 to 2,054 s each on 16 vCPUs (AMD EPYC, Intel Xeon).", "HSE06 levels in VASP, 4 runs (98 to 102 atoms): 149 to 273 s each on 16 vCPUs (AMD EPYC, Intel Xeon).", "r²SCAN optical spectrum in VASP, 4 runs (98 to 102 atoms): 439 to 691 s each on 16 vCPUs (AMD EPYC, Intel Xeon).", "r²SCAN response to a field in VASP (98 atoms): 8,065 s on 16 vCPUs (AMD EPYC).", "r²SCAN+rVV10 force constants in VASP (98 atoms): 618 s on 16 vCPUs (AMD EPYC)."]}